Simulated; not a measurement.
{"formula": "C10H11ClO2", "space_group": "P-1", "property": "relaxed structure and formation energy", "method": {"name": "r²SCAN+rVV10", "program": "dft", "known_error": "On molecular and organic crystals with hydrogen in our tests, none with a Hubbard U, it put 14 formation energies 0.1 eV per atom below their measured enthalpies, and made volumes 5% too small, on average. Its competing phases and elements may have used any of our builds. Put on one zero, their energies agreed within 0.13 meV per atom in nine of ten, but about one magnetic run in fifty ended in another state."}, "notes": ["The hull is built from a list of measured and predicted phases of these elements, in the same method. Most of those were relaxed by a learned potential and then loosely by DFT, which in a few left the potential's cell as it was.", "The formation energy leaves out zero-point energy, which matters with so much hydrogen.", "The cohesive energy is relative to free atoms, and not to free molecules.", "An organic compound can lie far above the hull and still keep, since its bonds change only over high barriers.", "The groups are judged by their atoms' distances, and leave out bonds to metals.", "A label such as C1 counts that element's sites, in the structure's order.", "The formation energy is relative to graphite, H₂ molecules, O₂ molecules and Cl₂ molecules.", "Our list of phases has no other structure of this formula, so none was compared.", "In a crystal of molecules, the gap in r²SCAN+rVV10 was typically 35 to 45% narrower than by G₀W₀ in our tests."], "values": {"formation_energy_eV_per_atom": -0.227, "energy_above_hull_meV_per_atom": 192, "cohesive_energy_eV_per_atom": 4.8, "band_gap_eV": 3.22, "gap_is_direct": true, "least_direct_gap_eV": 3.22, "density_g_per_cm3": 1.5, "volume_Å3_per_atom": 9.15, "magnetic_order": "none", "covalent_groups_of_non_metals_per_formula_unit": {"C10H11ClO2": 1}, "dimensions_of_bonding": 0, "is_polar": false, "nearest_neighbours_Å": {"C–H": 1.08, "C–O": 1.23, "C–C": 1.37, "C–Cl": 1.8}, "neighbours": {"C1, C3, C4 and C7": "1 H at 1.08 Å and 2 C at 1.37 to 1.40 Å (C–C–C 119 to 121°)", "C2 and C9": "1 O at 1.23 to 1.35 Å and 2 C at 1.40 to 1.50 Å", "C5": "3 C (2 at 1.40 and 1 at 1.48 Å)", "C6": "3 H at 1.09 Å and 1 C at 1.50 Å", "C8": "2 H at 1.09 and 1.10 Å (110° apart), 1 O at 1.43 Å and 1 C at 1.50 Å (O–C–C 109°)", "C10": "2 H at 1.09 Å (110° apart), 1 C at 1.50 Å and 1 Cl at 1.80 Å (C–C–Cl 111°)", "H1, H2, H3, H4, H5, H6, H7, H8, H9, H10 and H11": "1 C at 1.08 to 1.10 Å", "O1": "2 C at 1.35 and 1.43 Å (117° apart)", "O2": "1 C at 1.23 Å", "Cl": "1 C at 1.80 Å"}, "lowest_mixture_of_other_formulas": [{"formula": "C", "share_of_atoms": 0.354}, {"formula": "CH4", "space_group": "I-43m", "share_of_atoms": 0.312, "formation_energy_eV_per_atom": -0.258, "structure_is_from": "the Materials Project"}, {"formula": "(H3O)Cl·2H2O", "space_group": "Cc", "share_of_atoms": 0.229, "formation_energy_eV_per_atom": -1.036, "structure_is_from": "the Materials Project"}, {"formula": "(H3O)Cl", "space_group": "R3m", "share_of_atoms": 0.104, "formation_energy_eV_per_atom": -0.969, "structure_is_from": "the Materials Project"}], "energy_above_that_mixture_meV_per_atom": 192}, "measured": ["Measured at an unlisted temperature: a = 7.848 Å, b = 8.042 Å, c = 8.870 Å, α = 107.43°, β = 106.31° and γ = 101.97° (Li et al., Zeitschrift für Kristallographie - New Crystal Structures, 2016; COD 8106889). The relaxed volume is 9.6% smaller. In the measured cell, the relaxed fractional coordinates put every atom but H within 0.13 Å of its measured place, and every H within 0.84 Å. A measured place of H is often rough, above all where it was found with X-rays, which hardly see H and put it too near the atom that it is bonded to.", "Measured: volume 10.12 Å³/atom (296 K, diffraction)."], "structure": {"cell": {"a": 7.472, "b": 7.736, "c": 8.67, "alpha": 109.2, "beta": 104.64, "gamma": 100.01}, "sites": [["C", "2i", 0.0007, 0.2263, 0.472], ["C", "2i", 0.0199, 0.7746, 0.8098], ["C", "2i", 0.0954, 0.8494, 0.7056], ["C", "2i", 0.1511, 0.3743, 0.265], ["C", "2i", 0.1711, 0.376, 0.5489], ["C", "2i", 0.2089, 0.3908, 0.8585], ["C", "2i", 0.2432, 0.4483, 0.4412], ["C", "2i", 0.2867, 0.9716, 0.0608], ["C", "2i", 0.2759, 0.466, 0.7375], ["C", "2i", 0.3598, 0.012, 0.2503], ["H", "2i", 0.0623, 0.8317, 0.4496], ["H", "2i", 0.1385, 0.4893, 0.9256], ["H", "2i", 0.2078, 0.4309, 0.183], ["H", "2i", 0.2277, 0.964, 0.76], ["H", "2i", 0.1084, 0.2487, 0.7965], ["H", "2i", 0.2521, 0.0404, 0.3122], ["H", "2i", 0.2773, 0.1055, 0.0462], ["H", "2i", 0.3355, 0.3933, 0.9566], ["H", "2i", 0.3737, 0.5656, 0.4996], ["H", "2i", 0.3835, 0.9124, -0.0034], ["H", "2i", 0.488, 0.1334, 0.3136], ["O", "2i", 0.1012, 0.8353, 0.9833], ["O", "2i", 0.4176, 0.6056, 0.7972], ["Cl", "2i", 0.4288, 0.813, 0.2874]], "relaxed_in": "r²SCAN+rVV10", "before_relaxation": {"source": "a measured one from the Crystallography Open Database", "space_group": "P-1", "cell": {"a": 7.848, "b": 8.042, "c": 8.87, "alpha": 107.43, "beta": 106.31, "gamma": 101.97}, "sites": [["C", "2i", 0.0085, 0.2342, 0.4696], ["C", "2i", 0.019, 0.77, 0.8075], ["C", "2i", 0.0886, 0.8418, 0.7048], ["C", "2i", 0.1472, 0.3757, 0.265], ["C", "2i", 0.1742, 0.3808, 0.5443], ["C", "2i", 0.2154, 0.3952, 0.8482], ["C", "2i", 0.2413, 0.4501, 0.4378], ["C", "2i", 0.2794, 0.9709, 0.06], ["C", "2i", 0.2806, 0.4707, 0.7312], ["C", "2i", 0.3499, 0.0075, 0.245], ["H", "2i", 0.0384, 0.8141, 0.4619], ["H", "2i", 0.0901, 0.3972, 0.8339], ["H", "2i", 0.1948, 0.4229, 0.1962], ["H", "2i", 0.1993, 0.9398, 0.7523], ["H", "2i", 0.2175, 0.271, 0.8218], ["H", "2i", 0.2526, 0.0264, 0.2892], ["H", "2i", 0.2675, 0.0823, 0.0431], ["H", "2i", 0.2969, 0.4691, 0.9637], ["H", "2i", 0.3517, 0.5484, 0.4848], ["H", "2i", 0.367, 0.9315, 0.0106], ["H", "2i", 0.4564, 0.1192, 0.304], ["O", "2i", 0.102, 0.8312, 0.9799], ["O", "2i", 0.4186, 0.605, 0.7892], ["Cl", "2i", 0.4179, 0.8223, 0.2851]]}}, "notes_on_the_results": {"notes": ["DFT reaches this structure both by itself and after a learned potential has taken the relaxation's first steps. No distortion of lower symmetry was looked for, except any that an order of spins or orbitals brings, so the crystal may be unstable against one.", "Its volume ends 10% smaller than in the measured structure from which it began. The calculation leaves out thermal and zero-point expansion.", "The strongest bonds, judged by their lengths, form separate C₁₀H₁₁O₂Cl groups, and the shortest contact between those is H–H at 1.99 Å. Between atoms other than H it is O–O at 3.15 Å.", "No moments survive from a start with parallel spins.", "The band gap is direct, at a point near k = (−0.02, 0.36, 0.03). The conduction bands are as low at a point near k = (−0.02, 0.18, 0.07), to within 0.01 eV. Here k is in the reciprocal axes of the conventional cell."]}, "run_times": {"relaxation_and_ground_state": ["The learned potential PET-MAD, first guess at the structure, which DFT may not use (48 atoms): 35 s on 4 vCPUs (AMD EPYC).", "r²SCAN+rVV10 single point, 2 runs (48 atoms, 3×3×3 k-mesh, spin-polarised): 9 to 13 s each on 16 vCPUs (AMD EPYC).", "r²SCAN+rVV10 relaxation, 5 runs (48 atoms): from 7 s (18 k-points, 2 steps) to 33 s (18 k-points, 17 steps) on 16 vCPUs (AMD EPYC), summing to 96 s.", "r²SCAN+rVV10 single point with band energies, 3 runs (48 atoms, 3×3×3 k-mesh): from 10 s (bands at 30 k-points) to 22 s (bands at 126 k-points) on 16 vCPUs (AMD EPYC), summing to 44 s.", "Together these used 46 vCPU-minutes."]}}